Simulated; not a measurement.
{"formula": "YMn3Ni2", "space_group": "Cmmm", "property": "optical response and colour of a metal", "method": {"name": "r²SCAN", "program": "dft", "known_error": "In our tests on 21 metals, its reflectance near 633 nm missed the measured one by 4 percentage points in the median, but by 19 to 28 in copper, TiN and AuAl₂, and in an earlier test by 38 in VN."}, "notes": ["The spectrum is that of independent particles, without local fields or spin–orbit coupling. The free electrons' damping isn't calculated, but taken as 0.1 eV. The transitions between bands are smeared by 0.1 eV, and their lifetimes, which would smooth peaks and dips, are left out.", "A reflectance is a flat surface's at normal incidence, and the colour is that of its mirror reflection in daylight. They and ε are means over polarisations. The film is free-standing and has that mean ε, and the sunlight is AM1.5G. The sphere is far smaller than the wavelength, and a value for a range is a mean over photon energy.", "These are the figures of the magnetic order that is given, and can change much with that order. The plasma energy and colour can be far off if the moments are false. Its magnetic order, with its orbitals, has less symmetry than the structure, and so adds to any difference between polarisations. Domains, or warmth, would average that part out.", "The lowest plasmon is taken as the first energy at which ε₁ rises through zero with an ε₂ under 2, or under 5 if that zero is sharp. The strongest peak of energy loss can lie far higher. Over 8 eV ε₁ often grazes zero, so the plasmon can be many eV wide, and another zero could have counted. Its energy hasn't been tested against measurement.", "The remaining notes are on the crystal's structure and ground state.", "r²SCAN can give a metal moments that are too large, or that the real one lacks, and can choose the wrong order.", "r²SCAN's large moments on Mn made several metals' volumes over 5% too large in our tests."], "caution": "The crystal's structure or ground state is in some doubt; see the notes after the results.", "structure": {"cell": {"a": 5.192, "b": 8.913, "c": 4.061}, "sites": [["Y", "2a", 0, 0, 0], ["Mn", "2c", 0.5, 0, 0.5], ["Mn", "4f", 0.25, 0.25, 0.5], ["Ni", "4i", 0, 0.3328, 0]], "relaxed_in": "r²SCAN", "starting_structure": "a calculated one from the Alexandria database"}, "values": {"unscreened_plasma_energy_of_free_electrons_eV": 2.69, "polarisation_of_plasmon_and_onset": "along c", "lowest_plasmon_eV": 13.71, "interband_onset_eV": null, "reflectance_percent": {"450 nm": 51, "550 nm": 54, "633 nm": 56, "650 nm": 56}, "permittivity_at_633_nm": {"ε1": -2.3, "ε2": 21}, "interband_ε2": {"0.5 eV": 75, "0.75 eV": 49, "1 eV": 40, "1.25 eV": 31, "1.5 eV": 27, "2 eV": 20, "3 eV": 14, "5 eV": 7.2}, "plasmonic_quality_−ε1/ε2_at_633_nm": 0.11, "colour_CIELAB": {"L*": 79, "a*": 1, "b*": 3, "C*": 3}, "sunlight_absorbed_by_an_opaque_piece_percent": 41, "daylight_through_a_10_nm_film_percent": 24, "width_of_hyperbolic_range_eV": null, "absorption_of_a_small_sphere_in_water_um2_per_um3": {"400 to 700 nm": 16, "700 to 1350 nm": 5.1}, "mean_interband_ε2_from_800_to_2500_nm": 41}, "ground_state": {"method": "r²SCAN", "program": "dft", "energy_above_hull_meV_per_atom": 11, "magnetic_order": "antiferromagnetic", "kind_of_order_is_decided_in_this_method": false}, "notes_on_the_results": {"notes": ["The free electrons' plasma energy is 2.69 eV (2.4 along a, 2.3 along b and 3.3 along c). The plasmon is given for light polarised along c, where the crystal conducts best. With the transitions between bands, the lowest plasmon lies at 13.71 eV, where that polarisation's ε₁ rises through zero and ε₂, with the free electrons' part, is 1.0.", "For light polarised along c, the ε₂ of the transitions between bands is already over 1 at 0.3 eV, the lowest energy that is looked at, so no onset is given. A clear window, in which it stays under 1 just above the plasmon, is looked for only where the plasmon lies under 5 eV.", "At 633 nm, depending on the polarisation, the reflectance runs from 53 to 61%, a contrast of 8 points.", "The absorption of a small sphere of it in water has no strong, clear peak between 0.5 and 5 eV, but rises to 75 μm² per μm³ by 5 eV. The sphere's plasmon needs ε₁ near −3.5 and a small ε₂.", "From 0.3 eV, the lowest energy that is looked at, to 1.48 eV, ε₁ is negative for one polarisation and positive for another. But to count as hyperbolic it has to be larger in size than ε₂ in both, and no such range is 0.05 eV wide. Within that stretch it comes nearest at 0.44 eV, where ε is −5.7 + 86i along a, 15 + 76i along b and −75 + 123i along c.", "The order of its spins splits polarisations that the structure makes alike, so its contrast between polarisations and any hyperbolic range may owe something to that order, and aren't given as values.", "The remaining notes are on the crystal's structure and ground state.", "The crystal's structure is within 0.1 Å of space group P6/mmm.", "The magnetic order is undecided, since the lowest states are too close to rank with confidence.", "A non-collinear magnetic order, of which none was calculated, is likely to be lower.", "In its magnetic order, a distortion strains the crystal by up to 0.8% and shifts atoms by up to 0.07 Å, which is averaged out in the structure that is given."]}, "run_times": {"this_property": ["r²SCAN single point with independent-particle optics (12 atoms, 480 k-points, 240-point k-mesh for the optics, 211 bands, k·p interpolation between the k-points, spin-polarised): 3.2 min on 16 vCPUs (AMD EPYC)."]}}